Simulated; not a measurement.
{"formula": "Mg3V2O8", "space_group": "Cmce", "property": "core-level binding energy in X-ray photoemission", "of": {"line": "O 1s"}, "method": {"name": "HSE06 without the valence electrons' spin–orbit coupling, with a core electron taken out of one atom in a supercell of 104 atoms, and the valence electrons relaxed (ΔSCF)", "program": "dft", "known_error": "In our tests without moments, this calculation in HSE06 missed 25 measured lines of B to Ti by 0.45 eV on average, mostly on the low side."}, "notes": ["The hole leaves the supercell charged. The DFT code adds 0.55 eV for its periodic images, with the electrons' permittivity of 3.5 to 3.6 that it gives in r²SCAN.", "Counted from the valence band's top, an energy tells as much of that top as of the atom's charge, and a spectrum that is counted from the Fermi level would lie higher.", "The sites of O are numbered as the structure lists them, and a value without a site is the mean over its atoms.", "The energies are the calculation's own, with no measured line to set their scale. In the supercell, the DFT code's search for a lower state of the electrons was off. Satellites, vibrations and surfaces are left out.", "The remaining notes are on the crystal's structure and ground state.", "In our tests on thirteen oxides of pentavalent V, the gap in r²SCAN was from 13% narrower than the measured one to 30% wider, and more often wider."], "caution": "The crystal's structure or ground state is in some doubt; see the notes after the results.", "structure": {"cell": {"a": 6.032, "b": 11.436, "c": 8.292}, "sites": [["Mg", "4a", 0, 0, 0], ["Mg", "8e", 0.25, 0.1357, 0.25], ["V", "8f", 0, 0.1203, 0.6197], ["O", "8f", 0, 0.0024, 0.2458], ["O", "8f", 0, 0.2482, 0.7262], ["O", "16g", 0.2285, 0.1176, 0.501]], "relaxed_in": "r²SCAN", "starting_structure": "a calculated one from the Materials Project"}, "values": {"binding_energy_from_the_valence_band_top_eV": 526.56, "binding_energy_from_the_valence_band_top_by_site_eV": {"O1": 526.65, "O2": 526.52, "O3": 526.53}, "counted_from": "the valence band's top"}, "ground_state": {"method": "r²SCAN", "program": "dft", "energy_above_hull_meV_per_atom": 0, "magnetic_order": "none"}, "notes_on_the_results": {"notes": ["The same calculation in plain r²SCAN gives a mean of 527.99 eV. Part of that difference is the core's own, and alike in all of the element's crystals.", "The remaining notes are on the crystal's structure and ground state.", "Learned potentials relaxed some other structures of this formula and put them higher, and DFT didn't calculate them, so one may still be lower."]}, "run_times": {"this_property": ["HSE06 single point (26 atoms, 3×3×3 k-mesh): 17 s on 16 vCPUs (AMD EPYC).", "r²SCAN DFPT permittivity and Born charges with their ground state (26 atoms, 45 k-points, 45-point k-mesh for the density and further k-points of its own for the field's response): 12 s on 16 vCPUs (AMD EPYC).", "pydefect, image-charge correction: 1 s on 4 vCPUs (AMD EPYC).", "HSE06 ΔSCF core-level binding energy from a ground state and a spin-polarised core-hole run, 3 runs (104 atoms, 4 k-points): 17 to 60 min each on 32 vCPUs (AMD EPYC), summing to 97 min.", "r²SCAN single point (26 atoms, 16 k-points): 8 s on 4 vCPUs (AMD EPYC).", "r²SCAN ΔSCF core-level binding energy from a ground state and a spin-polarised core-hole run, 3 runs (104 atoms, 4 k-points): 69 to 87 s each on 16 vCPUs (AMD EPYC), summing to 4.0 min.", "Together these used 53 vCPU-hours."]}}